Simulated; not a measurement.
{"material": "amorphous SiO₂/largely crystalline HfO₂ with an oxide layer of 75% Dy and 25% La", "family": "dipole layers between amorphous silica and largely crystalline hafnia", "design": {"dopant": "La", "codopant": "Dy", "share": 75}, "added_cations_1e14_per_cm2": {"Dy": 5.44, "La": 1.81}, "method": "Learned potentials made this structure. NEP89 quenched the two films, and PET-MAD relaxed them, and then, with every mass set to 25 u, melted the middle of the stack at 5000 K, held it at 3200 K for 4.5 ps, cooled it to 1400 K in 9 ps and then to 100 K, and relaxed it. r²SCAN in our DFT code at 500 eV (PAW, Γ point, dipole correction) then relaxed it for up to 12 steps, towards 0.12 eV/Å. Atoms tagged 0 stayed where the potentials put them, and those tagged 2 moved as one body. The undoped stacks' and crystalline oxides' values were calculated beforehand in our DFT code, with the same PAW files. A threshold shift is the vacuum step of a blank, which is the same stack with a layer of HfO₂, less this stack's. The learned potential is poor for open 4f shells, so it melted Y in place of Dy, and only the DFT relaxation tells the two apart. There Dy is trivalent, with its 4f electrons held in the core, so their levels are left out of the gap.", "check_against_measurements": "This method missed its check: for six elements, differences between mean shifts were 0.32 V off, where 0.25 was allowed and predicting no change gives 0.44. That supports a large change's direction, and not its size. The other quantities are unchecked. Measured with Dy alone, in other stacks: about −0.25 V from a 1 nm cap, of which an unknown share reached the interface (Van Elshocht et al., Journal of Vacuum Science and Technology B 27, 209, 2009).", "limits": "There is no silicon channel, gate metal or fixed charge, and the layer was put at the interface by hand. The potentials have no explicit long-range electrostatics. PET-MAD's energies favour large dipoles more than r²SCAN's do, so it probably exaggerates differences between layers. The slab's free faces can set its gap. The melt's height is fixed by an assumed volume for each oxide, which the added thickness mostly repeats.", "note": "This is one small glass. Its step scatters from glass to glass by 0.6 to 1.2 V, depending on the layer, so only the mean of many is a prediction. A state's shares are as our DFT code divides it among the atoms, and another division would give other shares.", "caution": "Some of these results are doubtful; see the notes after them.", "zero_of_the_shifts": "The blank only adds HfO₂ to HfO₂, which should shift nothing, yet its vacuum step lies 0.26 ± 0.05 V from that of the stack with no layer, for an unknown cause. So the zero of these shifts is unsure by about that much, and those from the blank were mostly more negative than the measured ones.", "threshold_shift_of_all_cells_V": {"mean": -0.403, "standard_error": 0.076, "cells": 128, "mean_from_the_stack_with_no_layer": -0.138}, "r2SCAN": {"vacuum_step_hafnia_less_silica_eV": -1.669, "slab_gap_eV": 4.125, "highest_filled_state_shares": {"Si": 0.02, "O": 0.95, "Hf": 0.01, "Dy": 0.0, "La": 0.01}, "lowest_empty_state_shares": {"Si": 0.0, "O": 0.4, "Hf": 0.59, "Dy": 0.0, "La": 0.01}, "threshold_shift_V": 0.708, "largest_force_left_eV_per_angstrom": 0.508, "dopants": {"Dy": {"effective_coordination_number": 5.32, "oxygen_bond_angstrom": 2.265, "share_of_its_oxygens_on_Si": 0.38, "share_of_its_oxygens_on_Hf": 0.65}, "La": {"effective_coordination_number": 4.53, "oxygen_bond_angstrom": 2.401, "share_of_its_oxygens_on_Si": 0.64, "share_of_its_oxygens_on_Hf": 0.45}}, "Si_O_Si_bridges": 41, "oxygens_on_one_Si": 15, "O_O_bonds": 0}, "structure_from_the_learned_potentials": {"cell_angstrom": [10.5, 10.5, 29.0], "elements": "Si O Si O O Si Si O Si O O O O Si O Si O O O O Si O Si O O Si Si Si O O O O Si O O Si O O O Si O O O Si O Si O O O O O O O Si Si O O O O O O O Si Si Si O Si O O Si O O Hf Hf Hf Hf Hf O O O Hf Hf O Hf Hf O O O O O O Hf O O O O O O Hf Hf O Hf O O O O O O Hf O O O Hf O Hf O Hf Hf O O O O O Hf O Hf O O O O O Hf Hf O Hf Hf O O O O O O O O O O O Dy Dy Dy O O O O Dy O Dy Dy O O La O La O", "tags": "11110010100100000000010111100001010100101010001010110011000111111111001122212222211122112112121211111212111212122212112122121212122112212111212211111111111111111111", "positions_angstrom": [[7.101, 4.793, 9.05], [1.785, 0.229, 12.088], [1.179, 4.378, 17.355], [7.983, 4.943, 15.282], [0.617, 8.298, 5.669], [5.634, 7.336, 8.35], [4.991, 3.084, 10.69], [6.863, 6.361, 8.8], [1.057, 1.462, 11.256], [8.092, 10.269, 7.746], [0.619, 5.64, 5.805], [4.769, 7.766, 9.638], [3.835, 1.949, 5.179], [0.667, 4.243, 6.635], [4.625, 6.351, 7.524], [8.202, 0.136, 6.151], [4.425, 3.103, 7.421], [7.179, 9.641, 5.339], [0.771, 4.534, 8.234], [8.822, 2.155, 8.38], [4.677, 1.736, 8.259], [5.822, 4.039, 9.682], [8.435, 2.931, 7.013], [2.924, 9.662, 9.528], [6.955, 6.565, 12.401], [2.427, 4.384, 11.441], [1.916, 9.162, 12.579], [1.352, 7.004, 6.265], [7.817, 1.752, 6.028], [5.42, 7.312, 5.178], [9.778, 3.491, 6.313], [0.915, 0.92, 9.753], [3.579, 0.453, 5.822], [8.025, 4.16, 12.759], [2.006, 3.444, 6.203], [4.036, 8.934, 10.51], [9.753, 10.49, 5.671], [1.272, 7.04, 7.899], [1.914, 5.036, 12.816], [5.799, 8.831, 5.744], [5.35, 9.61, 11.195], [2.869, 7.014, 5.717], [2.28, 0.882, 16.379], [7.788, 0.97, 8.794], [6.238, 1.427, 8.583], [0.658, 9.84, 6.167], [8.134, 4.88, 10.349], [2.009, 0.063, 5.612], [10.493, 6.48, 10.089], [0.725, 9.852, 7.776], [7.997, 0.566, 10.301], [0.524, 8.882, 10.27], [3.978, 0.544, 7.4], [3.627, 3.347, 6.025], [10.192, 7.706, 11.172], [2.354, 4.152, 16.242], [5.976, 8.555, 7.337], [4.214, 4.76, 5.426], [7.401, 4.099, 7.536], [1.776, 2.906, 11.211], [9.574, 6.221, 12.354], [4.115, 2.058, 9.765], [8.156, 5.567, 11.874], [1.103, 5.888, 9.096], [8.448, 3.725, 14.312], [4.024, 4.001, 11.642], [1.29, 9.89, 9.297], [8.669, 8.27, 11.162], [4.566, 9.791, 5.261], [4.319, 6.324, 5.921], [10.301, 1.716, 12.248], [2.284, 5.347, 10.116], [6.79, 4.429, 22.29], [9.377, 2.676, 23.389], [4.127, 9.678, 23.382], [5.515, 6.43, 19.444], [9.38, 9.675, 23.386], [8.23, 0.929, 23.814], [5.381, 6.177, 21.806], [2.659, 6.178, 22.001], [1.543, 4.429, 22.293], [8.021, 8.068, 17.992], [3.983, 8.784, 16.384], [10.276, 2.565, 19.763], [9.376, 6.174, 23.388], [5.421, 4.432, 23.765], [9.81, 8.902, 18.3], [8.7, 3.45, 19.212], [0.171, 7.931, 23.755], [6.775, 7.917, 20.056], [6.554, 0.998, 20.168], [1.544, 7.929, 22.285], [1.836, 9.612, 18.17], [8.229, 4.429, 23.817], [4.262, 8.1, 19.285], [0.17, 4.424, 23.763], [9.902, 0.414, 15.24], [4.205, 6.014, 17.792], [2.573, 1.313, 18.324], [3.636, 10.461, 15.21], [4.371, 0.67, 18.865], [6.792, 7.924, 22.287], [1.033, 2.865, 18.096], [2.656, 2.681, 22.005], [6.76, 9.6, 17.96], [0.919, 4.344, 20.288], [5.038, 4.488, 15.109], [0.132, 2.671, 21.807], [2.88, 7.774, 17.609], [7.911, 6.175, 21.995], [1.213, 7.862, 20.169], [5.378, 2.687, 21.806], [6.794, 0.929, 22.287], [2.656, 9.679, 21.994], [0.411, 9.773, 19.7], [5.42, 0.93, 23.754], [5.571, 2.64, 19.454], [5.603, 9.74, 19.55], [8.23, 7.922, 23.814], [6.711, 6.464, 17.692], [7.906, 2.68, 22.0], [2.98, 7.932, 23.812], [9.582, 0.726, 19.625], [4.127, 2.68, 23.391], [6.087, 3.373, 17.634], [1.541, 0.928, 22.287], [2.266, 9.394, 14.152], [2.98, 0.927, 23.813], [3.707, 3.056, 18.585], [0.129, 9.68, 21.801], [5.421, 7.929, 23.758], [6.998, 8.841, 12.083], [4.304, 4.252, 16.935], [2.98, 4.432, 23.822], [4.129, 6.179, 23.391], [0.288, 6.138, 19.715], [5.379, 9.674, 21.799], [8.489, 8.311, 16.049], [1.451, 7.478, 16.17], [5.454, 0.756, 15.076], [0.136, 6.174, 21.808], [6.119, 4.534, 20.044], [0.17, 0.924, 23.761], [7.903, 9.676, 22.005], [9.051, 6.37, 18.846], [0.632, 8.11, 12.586], [5.912, 2.364, 11.807], [5.074, 2.613, 13.871], [0.228, 9.258, 16.325], [8.117, 1.805, 11.976], [1.622, 5.72, 18.239], [6.401, 8.635, 14.039], [3.122, 8.42, 11.776], [10.248, 4.744, 16.746], [8.15, 4.667, 17.612], [10.066, 3.58, 14.339], [7.555, 10.423, 15.06], [0.853, 1.76, 14.339], [3.144, 1.68, 14.077], [7.606, 2.337, 14.398], [0.554, 5.89, 14.308], [1.592, 0.998, 20.088], [6.386, 6.647, 14.933], [7.835, 10.418, 12.956]]}, "structure_after_r2SCAN": {"cell_angstrom": [10.5, 10.5, 29.0], "elements": "Si O Si O O Si Si O Si O O O O Si O Si O O O O Si O Si O O Si Si Si O O O O Si O O Si O O O Si O O O Si O Si O O O O O O O Si Si O O O O O O O Si Si Si O Si O O Si O O Hf Hf Hf Hf Hf O O O Hf Hf O Hf Hf O O O O O O Hf O O O O O O Hf Hf O Hf O O O O O O Hf O O O Hf O Hf O Hf Hf O O O O O Hf O Hf O O O O O Hf Hf O Hf Hf O O O O O O O O O O O Dy Dy Dy O O O O Dy O Dy Dy O O La O La O", "tags": "11110010100100000000010111100001010100101010001010110011000111111111001122212222211122112112121211111212111212122212112122121212122112212111212211111111111111111111", "positions_angstrom": [[7.102, 4.799, 9.007], [1.836, 0.286, 11.863], [1.109, 4.598, 17.123], [7.888, 5.114, 15.082], [0.617, 8.298, 5.669], [5.634, 7.336, 8.35], [5.025, 3.112, 10.613], [6.863, 6.361, 8.8], [1.124, 1.562, 11.13], [8.092, 10.269, 7.746], [0.619, 5.64, 5.805], [4.786, 7.805, 9.647], [3.835, 1.949, 5.179], [0.667, 4.243, 6.635], [4.625, 6.351, 7.524], [8.202, 0.136, 6.151], [4.425, 3.103, 7.421], [7.179, 9.641, 5.339], [0.771, 4.534, 8.234], [8.822, 2.155, 8.38], [4.677, 1.736, 8.259], [5.794, 4.086, 9.598], [8.435, 2.931, 7.013], [2.895, 9.666, 9.475], [6.896, 6.504, 12.197], [2.495, 4.42, 11.319], [1.861, 9.279, 12.489], [1.352, 7.004, 6.265], [7.817, 1.752, 6.028], [5.42, 7.312, 5.178], [9.778, 3.491, 6.313], [0.854, 0.966, 9.661], [3.579, 0.453, 5.822], [8.17, 4.235, 12.642], [2.006, 3.444, 6.203], [4.029, 9.01, 10.464], [9.753, 10.49, 5.671], [1.272, 7.04, 7.899], [1.924, 5.019, 12.683], [5.799, 8.831, 5.744], [5.307, 9.841, 11.003], [2.869, 7.014, 5.717], [2.434, 1.303, 16.026], [7.788, 0.97, 8.794], [6.238, 1.427, 8.583], [0.658, 9.84, 6.167], [8.18, 4.827, 10.255], [2.009, 0.063, 5.612], [10.515, 6.49, 10.053], [0.725, 9.852, 7.776], [7.926, 0.498, 10.308], [0.535, 8.901, 10.257], [3.978, 0.544, 7.4], [3.627, 3.347, 6.025], [10.172, 7.716, 11.124], [2.116, 4.382, 15.841], [5.976, 8.555, 7.337], [4.214, 4.76, 5.426], [7.401, 4.099, 7.536], [1.845, 2.985, 10.954], [9.542, 6.349, 12.217], [4.124, 2.059, 9.757], [8.157, 5.618, 11.734], [1.126, 5.896, 9.069], [8.432, 3.859, 14.227], [4.079, 4.027, 11.586], [1.273, 9.921, 9.283], [8.67, 8.343, 11.04], [4.566, 9.791, 5.261], [4.319, 6.324, 5.921], [10.429, 1.891, 12.178], [2.372, 5.434, 10.038], [6.647, 4.645, 21.746], [9.234, 2.892, 22.845], [3.984, 9.894, 22.838], [5.419, 6.676, 18.945], [9.236, 9.892, 22.842], [8.087, 1.145, 23.27], [5.238, 6.393, 21.262], [2.516, 6.394, 21.458], [1.4, 4.645, 21.749], [7.966, 8.234, 17.58], [3.966, 8.877, 15.931], [10.03, 2.691, 19.217], [9.233, 6.391, 22.844], [5.278, 4.648, 23.221], [9.901, 8.706, 17.877], [8.295, 3.256, 18.639], [0.027, 8.147, 23.211], [6.68, 8.179, 19.543], [6.501, 1.188, 19.656], [1.4, 8.145, 21.741], [1.773, 9.831, 17.598], [8.086, 4.645, 23.273], [4.197, 8.347, 18.814], [0.027, 4.64, 23.219], [9.924, 0.673, 15.112], [4.171, 6.229, 17.318], [2.538, 1.586, 17.96], [3.65, 10.685, 14.927], [4.357, 0.906, 18.326], [6.649, 8.14, 21.743], [0.932, 3.029, 17.677], [2.513, 2.897, 21.461], [6.793, 9.856, 17.431], [0.549, 4.563, 19.707], [4.861, 4.718, 14.706], [-0.011, 2.887, 21.263], [2.835, 7.948, 17.198], [7.768, 6.391, 21.451], [1.205, 8.048, 19.669], [5.234, 2.903, 21.262], [6.65, 1.145, 21.743], [2.513, 9.895, 21.45], [0.39, 9.907, 19.14], [5.276, 1.146, 23.21], [5.582, 2.862, 18.915], [5.57, 9.975, 19.002], [8.087, 8.138, 23.27], [6.596, 6.755, 17.199], [7.762, 2.896, 21.456], [2.837, 8.148, 23.268], [9.533, 0.801, 18.871], [3.984, 2.896, 22.848], [5.909, 3.596, 17.082], [1.398, 1.144, 21.744], [1.989, 9.683, 14.078], [2.837, 1.143, 23.269], [3.63, 3.321, 18.234], [-0.014, 9.896, 21.257], [5.278, 8.145, 23.214], [7.113, 9.309, 11.784], [4.12, 4.47, 16.496], [2.836, 4.648, 23.278], [3.985, 6.395, 22.847], [0.117, 6.402, 19.13], [5.236, 9.89, 21.255], [8.51, 8.514, 15.654], [1.449, 7.496, 15.768], [5.466, 0.933, 14.899], [-0.008, 6.39, 21.264], [6.103, 4.777, 19.496], [0.027, 1.14, 23.217], [7.76, 9.892, 21.461], [8.696, 6.509, 18.669], [0.616, 8.17, 12.535], [6.036, 2.434, 11.668], [5.16, 2.77, 13.664], [0.153, 9.276, 15.787], [8.264, 2.004, 11.839], [1.738, 5.908, 17.931], [6.422, 8.894, 13.65], [3.17, 8.547, 11.817], [10.114, 5.116, 16.847], [7.899, 4.882, 17.327], [10.034, 3.708, 14.409], [7.534, 10.611, 14.948], [0.918, 1.984, 14.28], [3.237, 1.78, 13.682], [7.587, 2.483, 14.272], [0.583, 5.945, 14.147], [1.467, 1.178, 19.625], [6.232, 6.84, 14.439], [7.997, 10.688, 12.86]]}, "notes_on_the_results": {"known_limit": "Where our DFT code holds a lanthanide's 4f shell in the core, it uses pslibrary's PAW files with an added f projector. That projector was set by agreement with VASP, so a repeat in VASP isn't wholly independent. "}, "run_times": ["melt and quench of 2 cells with the learned potential PET-MAD, 64 runs (164 atoms): 2,496 to 7,906 s each on 4 vCPUs (AMD EPYC, Intel Xeon).", "r²SCAN relaxation in our DFT code, 128 runs (164 atoms): 144 to 1,318 s each on 16 vCPUs (AMD EPYC, Intel Xeon).", "HSE06 single point in our DFT code, 4 runs (164 atoms): 440 to 667 s each on 16 vCPUs (AMD EPYC)."]}